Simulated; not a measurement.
{"material": "amorphous Si₀.₆Sc₀.₄O₁.₈ on Si₃Ge", "family": "amorphous insulators on silicon, germanium and other cubic channels", "design": {"channel": "Si3Ge", "host": "Si", "guest": "Sc", "share": 0.4, "nitrogen": 0}, "what": "one periodic stack of amorphous Si₀.₆Sc₀.₄O₁.₈ and Si₃Ge(001), with two interfaces", "formula": "Sc18Ge24O97Si91", "method": "A stack is periodic, with two abrupt interfaces on Si₃Ge(001), and has no native oxide, interlayer, hydrogen or fixed charge. The insulator has just enough extra anions to take the electrons of the faces' cut bonds. The channel is an unstrained, ordered cell of eight atoms, and not a random alloy. The insulator was melted and quenched between the faces by the learned potential PET-MAD, with every mass set to 25 u, under restraints that keep the channel whole, its back bonds free of anions, the anions apart and the film unpolarised. Then r²SCAN relaxed it for up to about eight steps at one k-point, with the channel's inner planes held, and lined up the two sides by the potentials at their atoms. The insulator's edges are medians over 6 cells of the glass alone, which PET-MAD quenched and r²SCAN relaxed. They are from PBE0 with 1/ε∞ of exact exchange, in one snapshot of PET-MAD's zero-point and 300 K vibrations. The channel's edges are HSE06's at r²SCAN's lattice, with the valence edge raised as spin–orbit coupling raises r²SCAN's. The code is our DFT code, but for the channel's lattice and spin–orbit shift and the glass's ε∞, which are VASP's.", "check_against_measurements": {"summary": "This method failed its check, against internal photoemission from one group on 12 channels and photoemission from seven groups on silicon. Between channels, a change in the insulator's conduction edge over the channel's valence edge was 0.68 eV off (root mean square), where 0.5 was allowed and predicting no change gives 0.70. A change of insulator was 0.69 eV off for electrons, against 0.64, and 0.87 for holes, against 0.92. Without silica, both were about twice as far off as predicting no change. Against internal photoemission, the conduction edges of insulators other than silica lay 0.5 eV too low on silicon, on average, and 0.5 eV too high on germanium. Barriers for holes were 0.7 eV too high on average, and Al₂O₃'s and HfO₂'s on silicon 0.9 to 2.3 eV too high. Nine of the alloy channels weren't compared, SiGe among them. The channel's gap, which the barrier for electrons subtracts, is unchecked, as are the density, the permittivity and the bonds.", "properties": {}}, "caveats": ["The potential feels no long-range field, and it sets where the ions near the interface end up, and so the interface's dipole. Melting eight pairs again in r²SCAN moved their mean barriers by up to 0.7 eV, and the standard errors leave that out.", "A stack has a gap if r²SCAN gives it over 0.3 eV at its one k-point. The others are averaged in, and the mean is unsound if they are the majority.", "By our own rule, a cell is partly crystallised if its cations' strongest Bragg peak is over half a perfect crystal's. Glassy ones have 0.15 to 0.4 of it, and some lie between.", "The hybrid's gaps of these glasses can miss those of real films by about 2 eV either way. Silica's is 9.9 eV against a measured 8.9 (Afanas'ev and Stesmans, 2000)."], "against_photoemission": "This very pair wasn't compared. In the check's Si₀.₆Hf₀.₄O₂ on Si, the insulator's conduction edge over the channel's valence edge is 0.28 eV above one group's measured value, and the barrier for holes is 1.22 eV above one group's measured value. In the check's SiO₂ on Si, the insulator's conduction edge over the channel's valence edge is 0.11 eV below the median of 3 series of measurements (whose values span 0.2 eV), and the barrier for holes is 1.13 eV above the median of 5 series of measurements (whose values span 0.5 eV). This design may miss by another amount.", "this_stack": {"electron_barrier_ev": 3.244, "hole_barrier_ev": 3.693, "r2scan_gap_at_one_k_point_ev": 0.808}, "mean_of_all_stacks": {"electron_barrier_ev": 2.685, "hole_barrier_ev": 4.253, "percent_with_a_gap": 60.0}, "partly_crystallised": false, "strongest_bragg_peak_of_the_cations": 0.161, "mean_atom_of_the_channel_faces": {"bonds_to_insulator_anions": 2.0, "bonds_to_insulator_cations": 0.0, "bonds_along_the_face": 0.0, "share_with_under_four_bonds": 0.125}, "largest_force_left_ev_angstrom": 0.102, "quench_ps": 13.8, "structure_from_learned_potential": {"lattice_angstrom": [[10.99, 0.0, 0.0], [0.0, 10.99, 0.0], [0.0, 0.0, 32.484]], "sites_fractional": [["Si", 0.0274, 0.9973, 0.4211], ["Si", 0.2184, 0.2204, 0.4199], ["Si", 0.036, 0.5171, 0.4174], ["Si", 0.254, 0.713, 0.4195], ["Si", 0.5261, 0.0442, 0.4312], ["Si", 0.7522, 0.231, 0.4261], ["Si", 0.5454, 0.5339, 0.4127], ["Si", 0.7421, 0.735, 0.4286], ["Ge", 0.1242, 0.366, 0.3767], ["Si", 0.3824, 0.1312, 0.3844], ["Ge", 0.1402, 0.8631, 0.3807], ["Si", 0.3897, 0.6223, 0.3752], ["Ge", 0.6417, 0.3682, 0.3822], ["Si", 0.8855, 0.1188, 0.3831], ["Ge", 0.6225, 0.879, 0.3893], ["Si", 0.8831, 0.6324, 0.3836], ["Si", 0.9952, 0.2446, 0.337], ["Ge", 0.259, 0.0029, 0.3395], ["Si", 0.0022, 0.751, 0.3384], ["Ge", 0.2538, 0.4966, 0.3364], ["Si", 0.501, 0.2532, 0.3396], ["Ge", 0.7499, 0.9989, 0.3411], ["Si", 0.5088, 0.7596, 0.3387], ["Ge", 0.759, 0.5084, 0.3389], ["Si", 0.1236, 0.1264, 0.296], ["Si", 0.3764, 0.3736, 0.296], ["Si", 0.1236, 0.6264, 0.296], ["Si", 0.3764, 0.8736, 0.296], ["Si", 0.6236, 0.1264, 0.296], ["Si", 0.8764, 0.3736, 0.296], ["Si", 0.6236, 0.6264, 0.296], ["Si", 0.8764, 0.8736, 0.296], ["Si", 0.9986, 0.0014, 0.2547], ["Si", 0.2514, 0.2486, 0.2547], ["Si", 0.9986, 0.5014, 0.2547], ["Si", 0.2514, 0.7486, 0.2547], ["Si", 0.4986, 0.0014, 0.2547], ["Si", 0.7514, 0.2486, 0.2547], ["Si", 0.4986, 0.5014, 0.2547], ["Si", 0.7514, 0.7486, 0.2547], ["Ge", 0.1236, 0.3736, 0.2124], ["Si", 0.3764, 0.1264, 0.2124], ["Ge", 0.1236, 0.8736, 0.2124], ["Si", 0.3764, 0.6264, 0.2124], ["Ge", 0.6236, 0.3736, 0.2124], ["Si", 0.8764, 0.1264, 0.2124], ["Ge", 0.6236, 0.8736, 0.2124], ["Si", 0.8764, 0.6264, 0.2124], ["Si", 0.9986, 0.2486, 0.1692], ["Ge", 0.2514, 0.0014, 0.1692], ["Si", 0.9986, 0.7486, 0.1692], ["Ge", 0.2514, 0.5014, 0.1692], ["Si", 0.4986, 0.2486, 0.1692], ["Ge", 0.7514, 0.0014, 0.1692], ["Si", 0.4986, 0.7486, 0.1692], ["Ge", 0.7514, 0.5014, 0.1692], ["Si", 0.1236, 0.1264, 0.1269], ["Si", 0.3764, 0.3736, 0.1269], ["Si", 0.1236, 0.6264, 0.1269], ["Si", 0.3764, 0.8736, 0.1269], ["Si", 0.6236, 0.1264, 0.1269], ["Si", 0.8764, 0.3736, 0.1269], ["Si", 0.6236, 0.6264, 0.1269], ["Si", 0.8764, 0.8736, 0.1269], ["Si", 0.9977, 0.0021, 0.0862], ["Si", 0.2476, 0.2519, 0.0847], ["Si", 0.9902, 0.5098, 0.0838], ["Si", 0.2425, 0.7532, 0.0851], ["Si", 0.5, 0.0044, 0.0827], ["Si", 0.7452, 0.254, 0.0845], ["Si", 0.491, 0.5036, 0.0857], ["Si", 0.7456, 0.7603, 0.0834], ["Ge", 0.1114, 0.376, 0.0441], ["Si", 0.3731, 0.1307, 0.041], ["Ge", 0.1144, 0.8761, 0.0417], ["Si", 0.3631, 0.6279, 0.044], ["Ge", 0.6048, 0.3709, 0.042], ["Si", 0.8766, 0.1291, 0.0454], ["Ge", 0.6109, 0.8717, 0.0355], ["Si", 0.8696, 0.6421, 0.0399], ["Si", 0.0167, 0.2278, 0.0029], ["Ge", 0.2606, 0.9874, 0.9995], ["Si", 0.9832, 0.7737, 0.9939], ["Ge", 0.2469, 0.4889, 0.9995], ["Si", 0.4575, 0.2767, 0.9944], ["Ge", 0.7429, 0.0307, 0.9968], ["Si", 0.4655, 0.7374, 0.9938], ["Ge", 0.7023, 0.5367, 0.0062], ["O", 0.3167, 0.1823, 0.8884], ["O", 0.4905, 0.2934, 0.6281], ["O", 0.9699, 0.3385, 0.8122], ["O", 0.1524, 0.6018, 0.6534], ["O", 0.5423, 0.7561, 0.5912], ["O", 0.6071, 0.9982, 0.5552], ["Sc", 0.2789, 0.5526, 0.8627], ["Sc", 0.8558, 0.4666, 0.7988], ["Si", 0.2953, 0.411, 0.7263], ["O", 0.402, 0.6929, 0.9486], ["O", 0.4359, 0.1243, 0.7303], ["O", 0.2565, 0.558, 0.7254], ["O", 0.3265, 0.7202, 0.4628], ["Si", 0.8696, 0.2809, 0.5121], ["O", 0.9727, 0.2596, 0.9572], ["O", 0.9617, 0.8216, 0.8811], ["O", 0.8256, 0.5949, 0.7443], ["Sc", 0.5352, 0.62, 0.9149], ["O", 0.6103, 0.9873, 0.8392], ["Sc", 0.0785, 0.8888, 0.7348], ["O", 0.115, 0.6281, 0.8837], ["O", 0.6649, 0.4118, 0.7631], ["Sc", 0.0252, 0.7207, 0.8352], ["O", 0.9247, 0.9139, 0.6169], ["O", 0.3925, 0.8747, 0.9875], ["Si", 0.2788, 0.1207, 0.8442], ["O", 0.2461, 0.7821, 0.7092], ["O", 0.3154, 0.6782, 0.6061], ["Si", 0.0181, 0.8753, 0.5817], ["O", 0.5468, 0.796, 0.8943], ["O", 0.8471, 0.1254, 0.6461], ["O", 0.415, 0.3839, 0.7564], ["O", 0.8849, 0.6013, 0.8436], ["O", 0.1313, 0.1374, 0.9922], ["O", 0.1843, 0.0929, 0.5157], ["O", 0.396, 0.8647, 0.7975], ["Sc", 0.6519, 0.5727, 0.7213], ["O", 0.2077, 0.0217, 0.7311], ["Sc", 0.6062, 0.9091, 0.6073], ["O", 0.1682, 0.1885, 0.8186], ["O", 0.8895, 0.4192, 0.5288], ["O", 0.5525, 0.2063, 0.8701], ["Si", 0.8155, 0.4889, 0.9211], ["O", 0.0094, 0.4536, 0.46], ["Si", 0.9512, 0.6653, 0.754], ["O", 0.0176, 0.3282, 0.6072], ["Si", 0.449, 0.645, 0.5861], ["O", 0.1308, 0.1019, 0.4279], ["O", 0.2648, 0.3331, 0.6047], ["O", 0.0375, 0.691, 0.713], ["Si", 0.1362, 0.2261, 0.5028], ["O", 0.3756, 0.0187, 0.5528], ["O", 0.6327, 0.7234, 0.6882], ["O", 0.1897, 0.3223, 0.7406], ["O", 0.0047, 0.689, 0.495], ["O", 0.078, 0.7424, 0.5911], ["Si", 0.1737, 0.6409, 0.6062], ["O", 0.5998, 0.9229, 0.736], ["O", 0.78, 0.2825, 0.4711], ["Sc", 0.5127, 0.0108, 0.7793], ["Sc", 0.3555, 0.0148, 0.6892], ["O", 0.7842, 0.1504, 0.8546], ["Sc", 0.3709, 0.8679, 0.9208], ["O", 0.4585, 0.5195, 0.8729], ["O", 0.1354, 0.9673, 0.5798], ["O", 0.366, 0.3879, 0.9849], ["Sc", 0.1142, 0.1291, 0.9288], ["O", 0.7115, 0.3824, 0.6151], ["O", 0.044, 0.2327, 0.8825], ["Si", 0.4956, 0.9837, 0.5245], ["Si", 0.1372, 0.3716, 0.5854], ["O", 0.962, 0.036, 0.9182], ["Si", 0.1755, 0.6557, 0.6984], ["Sc", 0.8553, 0.2057, 0.9077], ["Si", 0.9347, 0.8156, 0.4926], ["O", 0.2474, 0.8455, 0.5231], ["O", 0.7527, 0.9205, 0.9036], ["O", 0.379, 0.1202, 0.8087], ["Sc", 0.567, 0.2918, 0.7383], ["O", 0.6367, 0.6268, 0.4368], ["O", 0.9515, 0.8007, 0.7744], ["Si", 0.5802, 0.4133, 0.6327], ["O", 0.0826, 0.7126, 0.963], ["Sc", 0.0242, 0.5204, 0.5153], ["Si", 0.6498, 0.1383, 0.8391], ["Si", 0.349, 0.282, 0.6417], ["Si", 0.7475, 0.6384, 0.8527], ["Si", 0.8728, 0.9869, 0.6577], ["O", 0.6439, 0.1313, 0.4276], ["O", 0.2416, 0.9805, 0.8535], ["O", 0.4012, 0.6414, 0.5367], ["O", 0.1376, 0.5238, 0.5767], ["Si", 0.0839, 0.3048, 0.8408], ["O", 0.9393, 0.8732, 0.5389], ["O", 0.19, 0.5108, 0.9479], ["O", 0.5901, 0.6373, 0.9813], ["O", 0.4855, 0.2262, 0.9486], ["O", 0.5069, 0.5227, 0.6061], ["O", 0.491, 0.0546, 0.4799], ["Si", 0.2349, 0.9824, 0.5434], ["O", 0.9871, 0.924, 0.4623], ["O", 0.7393, 0.4523, 0.9615], ["Sc", 0.5069, 0.503, 0.8046], ["O", 0.1452, 0.338, 0.5358], ["O", 0.5906, 0.4353, 0.6832], ["Si", 0.4616, 0.1557, 0.9057], ["O", 0.2287, 0.2742, 0.4664], ["O", 0.2338, 0.987, 0.9445], ["O", 0.7284, 0.6058, 0.9024], ["O", 0.9937, 0.2176, 0.4919], ["O", 0.7397, 0.122, 0.9547], ["O", 0.1491, 0.6114, 0.4235], ["O", 0.4826, 0.8442, 0.5077], ["O", 0.8924, 0.8545, 0.964], ["O", 0.1759, 0.7984, 0.8016], ["Si", 0.6186, 0.8672, 0.6913], ["O", 0.818, 0.3783, 0.8905], ["O", 0.1856, 0.4062, 0.8491], ["Sc", 0.2633, 0.1712, 0.7599], ["O", 0.6755, 0.5408, 0.8259], ["O", 0.333, 0.3779, 0.6795], ["Si", 0.0811, 0.5983, 0.9307], ["O", 0.5044, 0.922, 0.6617], ["O", 0.3104, 0.7665, 0.8702], ["O", 0.4724, 0.0129, 0.9102], ["O", 0.7988, 0.7878, 0.4715], ["O", 0.8235, 0.2013, 0.5498], ["O", 0.9586, 0.9532, 0.6962], ["Si", 0.283, 0.8519, 0.831], ["Sc", 0.8454, 0.2646, 0.6063], ["O", 0.6175, 0.1678, 0.7906], ["O", 0.9451, 0.5445, 0.9348], ["O", 0.3379, 0.5854, 0.8064], ["Sc", 0.357, 0.7041, 0.7636], ["O", 0.0197, 0.576, 0.7853], ["O", 0.5176, 0.628, 0.7585], ["Si", 0.8968, 0.9049, 0.9144], ["Si", 0.6504, 0.8759, 0.8713], ["Si", 0.3633, 0.7596, 0.5092], ["O", 0.7317, 0.9225, 0.6609], ["O", 0.3159, 0.143, 0.6521], ["O", 0.7147, 0.7761, 0.8409]]}, "structure_after_r2scan": {"lattice_angstrom": [[10.99, 0.0, 0.0], [0.0, 10.99, 0.0], [0.0, 0.0, 32.484]], "sites_fractional": [["Si", 0.0286, 0.9915, 0.4214], ["Si", 0.2178, 0.2154, 0.4207], ["Si", 0.0349, 0.5129, 0.4186], ["Si", 0.2556, 0.7034, 0.4203], ["Si", 0.5265, 0.0384, 0.4315], ["Si", 0.7531, 0.223, 0.4272], ["Si", 0.5541, 0.5313, 0.4098], ["Si", 0.7423, 0.7318, 0.4282], ["Ge", 0.1234, 0.3627, 0.3778], ["Si", 0.3834, 0.1287, 0.3855], ["Ge", 0.1431, 0.8573, 0.3816], ["Si", 0.3913, 0.6186, 0.3748], ["Ge", 0.6426, 0.3584, 0.383], ["Si", 0.8865, 0.1139, 0.3839], ["Ge", 0.6211, 0.8751, 0.3896], ["Si", 0.8851, 0.6306, 0.3843], ["Si", 0.9941, 0.2427, 0.3374], ["Ge", 0.2583, 0.0017, 0.3398], ["Si", 0.0024, 0.7497, 0.3384], ["Ge", 0.252, 0.4943, 0.3365], ["Si", 0.4998, 0.2505, 0.3394], ["Ge", 0.7489, 0.9983, 0.341], ["Si", 0.5077, 0.7584, 0.3381], ["Ge", 0.7576, 0.5079, 0.3397], ["Si", 0.1236, 0.1264, 0.296], ["Si", 0.3764, 0.3736, 0.296], ["Si", 0.1236, 0.6264, 0.296], ["Si", 0.3764, 0.8736, 0.296], ["Si", 0.6236, 0.1264, 0.296], ["Si", 0.8764, 0.3736, 0.296], ["Si", 0.6236, 0.6264, 0.296], ["Si", 0.8764, 0.8736, 0.296], ["Si", 0.9986, 0.0014, 0.2547], ["Si", 0.2514, 0.2486, 0.2547], ["Si", 0.9986, 0.5014, 0.2547], ["Si", 0.2514, 0.7486, 0.2547], ["Si", 0.4986, 0.0014, 0.2547], ["Si", 0.7514, 0.2486, 0.2547], ["Si", 0.4986, 0.5014, 0.2547], ["Si", 0.7514, 0.7486, 0.2547], ["Ge", 0.1236, 0.3736, 0.2124], ["Si", 0.3764, 0.1264, 0.2124], ["Ge", 0.1236, 0.8736, 0.2124], ["Si", 0.3764, 0.6264, 0.2124], ["Ge", 0.6236, 0.3736, 0.2124], ["Si", 0.8764, 0.1264, 0.2124], ["Ge", 0.6236, 0.8736, 0.2124], ["Si", 0.8764, 0.6264, 0.2124], ["Si", 0.9986, 0.2486, 0.1692], ["Ge", 0.2514, 0.0014, 0.1692], ["Si", 0.9986, 0.7486, 0.1692], ["Ge", 0.2514, 0.5014, 0.1692], ["Si", 0.4986, 0.2486, 0.1692], ["Ge", 0.7514, 0.0014, 0.1692], ["Si", 0.4986, 0.7486, 0.1692], ["Ge", 0.7514, 0.5014, 0.1692], ["Si", 0.1236, 0.1264, 0.1269], ["Si", 0.3764, 0.3736, 0.1269], ["Si", 0.1236, 0.6264, 0.1269], ["Si", 0.3764, 0.8736, 0.1269], ["Si", 0.6236, 0.1264, 0.1269], ["Si", 0.8764, 0.3736, 0.1269], ["Si", 0.6236, 0.6264, 0.1269], ["Si", 0.8764, 0.8736, 0.1269], ["Si", 0.9979, 0.0019, 0.0866], ["Si", 0.2474, 0.252, 0.0851], ["Si", 0.9915, 0.5089, 0.0845], ["Si", 0.2428, 0.7526, 0.0857], ["Si", 0.5004, 0.004, 0.0831], ["Si", 0.7459, 0.2536, 0.0852], ["Si", 0.4919, 0.502, 0.086], ["Si", 0.7472, 0.7601, 0.0836], ["Ge", 0.1127, 0.3769, 0.0444], ["Si", 0.3741, 0.131, 0.0418], ["Ge", 0.116, 0.8764, 0.0422], ["Si", 0.3652, 0.6285, 0.0451], ["Ge", 0.608, 0.37, 0.0424], ["Si", 0.8778, 0.1301, 0.0463], ["Ge", 0.6131, 0.8718, 0.0362], ["Si", 0.8718, 0.6405, 0.0404], ["Si", 0.0182, 0.2276, 0.0044], ["Ge", 0.2637, 0.9871, 0.001], ["Si", 0.9867, 0.7702, 0.9953], ["Ge", 0.2512, 0.4897, 0.0014], ["Si", 0.4602, 0.2765, 0.9965], ["Ge", 0.7436, 0.0327, 0.9988], ["Si", 0.4699, 0.739, 0.9963], ["Ge", 0.7059, 0.535, 0.0072], ["O", 0.3231, 0.1799, 0.8901], ["O", 0.4894, 0.2859, 0.6295], ["O", 0.9762, 0.3335, 0.8143], ["O", 0.1469, 0.5904, 0.6543], ["O", 0.5339, 0.7496, 0.5936], ["O", 0.604, 0.9901, 0.5564], ["Sc", 0.2829, 0.5499, 0.8652], ["Sc", 0.8629, 0.4634, 0.8033], ["Si", 0.2911, 0.4009, 0.7286], ["O", 0.4069, 0.6948, 0.9508], ["O", 0.4346, 0.1169, 0.7322], ["O", 0.2503, 0.5469, 0.7271], ["O", 0.3309, 0.7106, 0.4633], ["Si", 0.8703, 0.2728, 0.5128], ["O", 0.9741, 0.2607, 0.9588], ["O", 0.966, 0.8221, 0.883], ["O", 0.8238, 0.5863, 0.7485], ["Sc", 0.5391, 0.6191, 0.9175], ["O", 0.6122, 0.9861, 0.8415], ["Sc", 0.0772, 0.8802, 0.7348], ["O", 0.1183, 0.6266, 0.8854], ["O", 0.651, 0.4095, 0.766], ["Sc", 0.0282, 0.7203, 0.8376], ["O", 0.923, 0.9038, 0.6171], ["O", 0.3959, 0.8765, 0.9893], ["Si", 0.2857, 0.1167, 0.8463], ["O", 0.2399, 0.7705, 0.7104], ["O", 0.3098, 0.6673, 0.6074], ["Si", 0.0153, 0.8655, 0.5815], ["O", 0.5505, 0.7951, 0.8962], ["O", 0.8476, 0.1176, 0.6456], ["O", 0.4079, 0.3763, 0.7596], ["O", 0.8877, 0.6021, 0.8461], ["O", 0.1322, 0.1357, 0.9942], ["O", 0.1842, 0.0805, 0.5152], ["O", 0.3992, 0.8591, 0.7989], ["Sc", 0.6508, 0.5656, 0.7236], ["O", 0.2095, 0.0105, 0.7329], ["Sc", 0.6022, 0.9015, 0.6085], ["O", 0.1729, 0.1829, 0.8214], ["O", 0.8915, 0.4087, 0.5315], ["O", 0.5568, 0.2055, 0.8718], ["Si", 0.8194, 0.4897, 0.922], ["O", 0.0041, 0.4475, 0.4609], ["Si", 0.95, 0.6578, 0.7561], ["O", 0.0163, 0.3183, 0.6089], ["Si", 0.4442, 0.6357, 0.5877], ["O", 0.1302, 0.0971, 0.4296], ["O", 0.2621, 0.3314, 0.6083], ["O", 0.0325, 0.6783, 0.7142], ["Si", 0.1373, 0.2156, 0.5035], ["O", 0.3735, 0.0061, 0.5539], ["O", 0.6366, 0.7172, 0.6905], ["O", 0.1865, 0.3095, 0.7417], ["O", 0.0006, 0.683, 0.4952], ["O", 0.0732, 0.732, 0.592], ["Si", 0.1682, 0.6298, 0.6069], ["O", 0.6059, 0.9187, 0.7376], ["O", 0.7826, 0.2801, 0.4715], ["Sc", 0.5171, 0.0049, 0.7812], ["Sc", 0.3556, 0.0081, 0.6908], ["O", 0.787, 0.1495, 0.8561], ["Sc", 0.3747, 0.8673, 0.9227], ["O", 0.4617, 0.5194, 0.8753], ["O", 0.1338, 0.9558, 0.5798], ["O", 0.3698, 0.3883, 0.9869], ["Sc", 0.1163, 0.126, 0.9311], ["O", 0.7102, 0.3755, 0.617], ["O", 0.0466, 0.2287, 0.8846], ["Si", 0.4934, 0.9729, 0.5251], ["Si", 0.1353, 0.3616, 0.5867], ["O", 0.9628, 0.0351, 0.9213], ["Si", 0.1702, 0.6437, 0.6995], ["Sc", 0.8589, 0.2056, 0.9094], ["Si", 0.9323, 0.8106, 0.4924], ["O", 0.2472, 0.833, 0.5236], ["O", 0.7556, 0.9195, 0.9057], ["O", 0.3834, 0.1149, 0.8101], ["Sc", 0.5596, 0.2876, 0.7397], ["O", 0.6397, 0.6206, 0.4371], ["O", 0.9536, 0.7944, 0.7754], ["Si", 0.5785, 0.4057, 0.6346], ["O", 0.0886, 0.71, 0.9651], ["Sc", 0.0205, 0.5152, 0.5156], ["Si", 0.6527, 0.1366, 0.8405], ["Si", 0.3484, 0.275, 0.6436], ["Si", 0.7494, 0.6388, 0.854], ["Si", 0.8722, 0.9789, 0.6573], ["O", 0.6473, 0.1222, 0.4331], ["O", 0.2499, 0.9762, 0.8559], ["O", 0.3989, 0.6303, 0.5384], ["O", 0.1329, 0.5134, 0.5772], ["Si", 0.0894, 0.2999, 0.8433], ["O", 0.9362, 0.8655, 0.5391], ["O", 0.1934, 0.508, 0.9495], ["O", 0.5938, 0.6374, 0.9832], ["O", 0.4901, 0.2274, 0.9505], ["O", 0.5047, 0.5161, 0.6088], ["O", 0.4843, 0.0405, 0.48], ["Si", 0.2334, 0.9703, 0.5433], ["O", 0.9882, 0.9188, 0.463], ["O", 0.7409, 0.4519, 0.9619], ["Sc", 0.509, 0.4995, 0.8064], ["O", 0.1487, 0.3217, 0.5384], ["O", 0.5893, 0.4263, 0.6852], ["Si", 0.4674, 0.1548, 0.9079], ["O", 0.2281, 0.2684, 0.4676], ["O", 0.236, 0.9859, 0.9461], ["O", 0.7318, 0.6068, 0.9037], ["O", 0.9945, 0.2095, 0.4932], ["O", 0.7395, 0.1229, 0.9562], ["O", 0.1497, 0.6043, 0.4274], ["O", 0.4841, 0.8319, 0.51], ["O", 0.8958, 0.8497, 0.9654], ["O", 0.1794, 0.7935, 0.8044], ["Si", 0.6208, 0.8608, 0.693], ["O", 0.8244, 0.38, 0.8908], ["O", 0.1903, 0.4012, 0.852], ["Sc", 0.2632, 0.161, 0.7619], ["O", 0.678, 0.5412, 0.8274], ["O", 0.3367, 0.3669, 0.6827], ["Si", 0.0851, 0.5963, 0.9324], ["O", 0.5042, 0.9138, 0.6642], ["O", 0.3156, 0.7621, 0.8722], ["O", 0.4789, 0.0125, 0.9134], ["O", 0.7959, 0.785, 0.4717], ["O", 0.8218, 0.1918, 0.5501], ["O", 0.9584, 0.9456, 0.6958], ["Si", 0.2882, 0.847, 0.8331], ["Sc", 0.8439, 0.2578, 0.606], ["O", 0.6187, 0.1634, 0.792], ["O", 0.9478, 0.5456, 0.937], ["O", 0.3386, 0.5808, 0.8084], ["Sc", 0.3534, 0.6971, 0.765], ["O", 0.0212, 0.5713, 0.7878], ["O", 0.5145, 0.6225, 0.7594], ["Si", 0.8995, 0.9037, 0.9166], ["Si", 0.6536, 0.875, 0.8734], ["Si", 0.3643, 0.7481, 0.51], ["O", 0.7308, 0.9168, 0.6615], ["O", 0.3149, 0.1359, 0.6535], ["O", 0.718, 0.7768, 0.8424]]}, "definitions": "The barrier for holes is the channel's valence edge less the insulator's, and that for electrons is the insulator's conduction edge less the channel's. By our own rule, the glass's valence edge passes over one filled level for every 20 anions, which in oxides usually puts it 0.2 to 0.7 eV under the highest, and with nitrogen can put it further. Its conduction edge passes over up to as many empty levels that are spread over fewer than ten atoms.", "run_times": ["r²SCAN and HSE06 on the channel's crystal in our DFT code (8 atoms): 120 s on 16 vCPUs (Intel Xeon).", "melt, quench and vibrations of the glass with PET-MAD, 6 runs (112 atoms): 978 to 3,005 s each on 4 vCPUs (AMD EPYC, Intel Xeon).", "r²SCAN relaxation of the glass in our DFT code, 6 runs (112 atoms): 117 to 459 s each on 16 vCPUs (AMD EPYC).", "levels of the glass in our DFT code, once with HSE06 and twice with dielectric-dependent PBE0, 6 runs (112 atoms): 226 to 379 s each on 16 vCPUs (AMD EPYC, Intel Xeon).", "melt and quench of the insulator on the channel with PET-MAD, 10 runs (230 atoms): 739 to 1,577 s each on 16 vCPUs (AMD EPYC, Intel Xeon).", "r²SCAN relaxation of the stack in our DFT code, 10 runs (230 atoms): 139 to 426 s each on 16 vCPUs (AMD EPYC, Intel Xeon)."]}